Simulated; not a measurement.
{"formula": "Sr6RhPd", "space_group": "C2/m", "property": "relaxed structure and formation energy", "method": {"name": "r²SCAN+rVV10", "program": "dft", "known_error": "On layered crystals in our tests, it missed measured formation enthalpies by 0.08 eV per atom and volumes by 1.9% on average. Its competing phases and elements may have used any of our builds. Put on one zero, their energies agreed within 0.13 meV per atom in nine of ten, but about one magnetic run in fifty ended in another state."}, "notes": ["A learned potential took the relaxation's first steps, and DFT finished it. No distortion of lower symmetry was looked for, except any that an order of spins or orbitals brings, so the crystal may be unstable against one.", "The hull is built from a list of measured and predicted phases of these elements, in the same method. Most of those were relaxed by a learned potential and then loosely by DFT, which in a few left the potential's cell as it was.", "In our tests the cohesive energies of 22 transition metals missed by 0.4 eV per atom on average, and a compound carries its elements' errors in proportion.", "The states at the Fermi level are averaged over about 0.1 eV.", "A label such as Sr1 counts that element's sites, in the structure's order."], "caution": "Some of these results are doubtful; see the notes after them.", "structure": {"cell": {"a": 7.41, "b": 12.726, "c": 7.406, "beta": 107.61}, "sites": [["Sr", "4i", 0.2479, 0, 0.7555], ["Sr", "8j", 0.2423, 0.1584, 0.2452], ["Rh", "2a", 0, 0, 0], ["Pd", "2d", 0, 0.5, 0.5]], "relaxed_in": "r²SCAN+rVV10", "before_relaxation": {"source": "a calculated one from the Alexandria database", "space_group": "C2/m", "cell": {"a": 7.466, "b": 12.749, "c": 7.462, "beta": 107.75}, "sites": [["Sr", "4i", 0.248, 0, 0.7559], ["Sr", "8j", 0.2419, 0.1597, 0.2451], ["Rh", "2a", 0, 0, 0], ["Pd", "2d", 0, 0.5, 0.5]]}}, "values": {"formation_energy_eV_per_atom": -0.236, "energy_above_hull_meV_per_atom": 20, "cohesive_energy_eV_per_atom": 2.98, "band_gap_eV": 0.0, "states_at_fermi_level_per_eV_per_atom": 0.56, "unenhanced_sommerfeld_coefficient_mJ_per_K2_per_mol_of_atoms": 1.31, "density_g_per_cm3": 3.67, "volume_Å3_per_atom": 41.6, "magnetic_order": "none", "dimensions_of_bonding": 2, "is_polar": false, "nearest_neighbours_Å": {"Sr–Rh": 2.93, "Sr–Pd": 3.01}, "neighbours": {"Sr1": "1 Rh at 2.94 Å and 1 Pd at 3.03 Å (Rh–Sr–Pd 179°)", "Sr2": "1 Rh at 2.93 Å and 1 Pd at 3.01 Å (Rh–Sr–Pd 95°)", "Rh": "6 Sr (4 at 2.93 and 2 at 2.94 Å) [octahedron, angles 87 to 93°]", "Pd": "6 Sr (4 at 3.01 and 2 at 3.03 Å) [octahedron, angles 84 to 96°]"}, "lowest_mixture_of_other_formulas": [{"formula": "Sr6Rh", "space_group": "Pnma", "share_of_atoms": 0.5, "formation_energy_eV_per_atom": -0.127, "structure_is_from": "Alexandria"}, {"formula": "Sr3Pd2", "space_group": "R-3", "share_of_atoms": 0.312, "formation_energy_eV_per_atom": -0.512, "structure_is_by_analogy": true}, {"formula": "Sr5Rh2", "space_group": "C2/c", "share_of_atoms": 0.188, "formation_energy_eV_per_atom": -0.172, "structure_is_from": "Alexandria"}], "energy_above_that_mixture_meV_per_atom": 20}, "notes_on_the_results": {"notes": ["The strongest bonds, judged by their lengths, form layers, and the shortest contact between those is Sr–Sr at 4.35 Å.", "The formation energy is relative to fcc Sr (ferromagnetic in r²SCAN+rVV10, unlike the real metal; the moments lower that metal by about 8 meV per Sr atom), fcc Rh and fcc Pd (ferromagnetic in r²SCAN+rVV10, unlike the real metal; the moments lower that metal by about 10 meV per Pd atom).", "Another structure of this formula, one from OQMD in space group Amm2, lies 3 meV per atom below the crystal, which counts as a tie, and its volume is about 10% smaller.", "No moments survive from a start with parallel spins.", "The Sr–Sr contact of 4.35 Å isn't counted as a bond, but is at most 5% longer than the bonds in Sr metal, so the crystal's bonding may well be three-dimensional after all."]}, "run_times": {"relaxation_and_ground_state": ["The learned potential PET-MAD, first guess at the structure, which DFT may not use (8 atoms): 13 s on 4 vCPUs (AMD EPYC).", "r²SCAN+rVV10 single point, 2 runs (8 atoms): 12 s (96 k-points, light settings) and 23 s (3×3×3 k-mesh, spin-polarised) on 4 vCPUs (AMD EPYC).", "r²SCAN+rVV10 single point (8 atoms, 96 k-points, spin-polarised, light settings): 10 s on 16 vCPUs (AMD EPYC).", "r²SCAN+rVV10 relaxation, 2 runs (8 atoms): 16 s (5×5×5 k-mesh, 5 steps) and 20 s (288 k-points, 4 steps) on 16 vCPUs (AMD EPYC).", "r²SCAN+rVV10 single point with band energies (8 atoms, 135 k-points, bands at 209 k-points): 15 s on 16 vCPUs (AMD EPYC).", "Together these used 19 vCPU-minutes."]}}